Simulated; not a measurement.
{"formula": "VHO", "space_group": "F-43m", "property": "effective masses", "method": {"name": "r²SCAN without spin–orbit coupling or phonons, as the bare bands' conductivity masses, averaged over each edge's carriers at 300 K", "program": "The DFT code and BoltzTraP2 26.3.1", "known_error": "We have no test on magnets, whose masses depend strongly on the functional."}, "notes": ["The distance to the next band is the least at one k-point, among the states within 0.1 eV of the edge.", "A density-of-states mass is that of one band with both spins which would hold as many carriers.", "The moments are held in their order, which a real crystal may have lost at 300 K. Another order, even of nearly the same energy, can halve or double a heavy mass.", "Coordinates of k are in the reciprocal axes of the conventional cell.", "The remaining notes are on the crystal's structure and ground state.", "r²SCAN can choose the wrong magnetic order, or give one to a crystal that really has none."], "caution": "Some of these results are doubtful; see the notes after them.", "structure": {"cell": {"a": 4.623}, "sites": [["V", "4a", 0, 0, 0], ["O", "4c", 0.25, 0.25, 0.25], ["H", "4d", 0.75, 0.75, 0.75]], "relaxed_in": "r²SCAN", "starting_structure": "a calculated one from the Alexandria database"}, "values": {"electron_mass_mₑ": 1.9, "electron_density_of_states_mass_mₑ": 4.8, "effective_density_of_conduction_states_at_300_K_per_cm3": 2.7e+20, "conduction_bottom_at": "W", "distance_to_the_next_conduction_band_of_its_spin_eV": 0.0, "distance_to_the_conduction_bottom_of_the_other_spin_eV": 0.05, "hole_mass_mₑ": 0.95, "hole_density_of_states_mass_mₑ": 1.9, "effective_density_of_valence_states_at_300_K_per_cm3": 6.4e+19, "valence_top_at": "near k = (0.7, 0, 0)", "distance_to_the_next_valence_band_of_its_spin_eV": 0.33, "distance_to_the_valence_top_of_the_other_spin_eV": 1.52}, "ground_state": {"method": "r²SCAN", "program": "dft", "energy_above_hull_meV_per_atom": 57, "magnetic_order": "ferromagnetic"}, "notes_on_the_results": {"notes": ["The gap of these bands, 1.60 eV, is well under HSE06's, 3.24, but HSE06 can overstate the gaps of such compounds, so either may be the nearer.", "The remaining notes are on the crystal's structure and ground state.", "Without a U, the gap in r²SCAN of a compound with moments on an open d shell can be several times too narrow."]}, "run_times": {"this_property": ["r²SCAN single point with band energies, 6 runs (3 atoms, 12×12×12 k-mesh, spin-polarised): from 8 s (bands at 1 k-point) to 19 s (bands at 320 k-points) on 4 vCPUs (Intel Xeon), summing to 78 s.", "BoltzTraP2, band interpolation and Boltzmann transport (3 atoms, 5 bands, 556 irreducible k-points): 15 s on 4 vCPUs (AMD EPYC).", "Together these used 6.2 vCPU-minutes."]}}